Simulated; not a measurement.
{"formula": "Cd2TeSe", "space_group": "I-42d", "property": "lattice thermal conductivity", "of": {"temperature_K": 600}, "method": {"name": "the phonons' Boltzmann equation with three-phonon, four-phonon and isotope scattering, and wave-like tunnelling between branches, on forces from r²SCAN+rVV10", "program": "The DFT code, phono3py 4.13 and FourPhonon 1.3, with our own scripts for the force constants", "known_error": "In our tests near 300 K, some in PBEsol, crystals that were too anharmonic for this method or had imaginary modes came out at 0.3 to 4 times the measured value."}, "notes": ["Te and Se are ordered here on sites with like surroundings, over which a real sample may mix them at random. The conductivity is the ordered model's. Scattering by disorder is left out, so the disordered alloy's may be several times lower, above all where it mixes unlike masses.", "Wavevectors q are in the reciprocal axes of the conventional cell.", "The values leave out spin–orbit coupling.", "The remaining notes are on the crystal's structure and ground state.", "Without spin–orbit coupling, a narrow gap in r²SCAN+rVV10 of a compound of Sb, Te, Hg or Tl can be too wide as well as too narrow.", "With spin–orbit coupling a gap in r²SCAN+rVV10 is usually too narrow, so it needn't be nearer the real one than the gap without."], "caution": "Some of these results are doubtful; see the notes after them.", "structure": {"cell": {"a": 6.308, "c": 12.609}, "sites": [["Cd", "8d", 0.2721, 0.25, 0.125], ["Te", "4a", 0, 0, 0], ["Se", "4b", 0, 0, 0.5]], "relaxed_in": "r²SCAN+rVV10", "starting_structure": "a calculated one from the Alexandria database"}, "values": {"conductivity_W_per_m_K": null}, "ground_state": {"method": "r²SCAN+rVV10", "program": "dft", "energy_above_hull_meV_per_atom": 7, "magnetic_order": "none"}, "notes_on_the_results": {"notes": ["The conductivity isn't settled, since in displacements as large as thermal motion's at 600 K the cubic forces are 34.1% of the harmonic ones, and we trust force constants of the lattice at rest only up to 30%. The fitted force constants give no imaginary phonon.", "Its phonons' widths are on average 8.2% of their frequencies, where we trust this perturbation theory only up to 8%. Without four-phonon scattering, whose calculated rates are unsure once they are so high, the mean width would be 5.2%. The solution itself came to 1.57 W/(m K), as a mean over directions. That and the figures below may be far off, and count as no values. In our tests, crystals that were too anharmonic mostly came out at 0.4 to 0.9 times their measured conductivities, but CuI at 4 times. The force constants were fitted to the forces in 140 randomly displaced supercells, with Born charges found by perturbation theory with r²SCAN.", "By direction, the solution came to 1.55 W/(m K) in the plane of a and b, and 1.60 along c.", "The heat capacity is 1.31 MJ/(m³ K). In displacements as large as classical thermal motion's, the cubic forces are 34% of the harmonic ones. The strongest bonds set that figure, which says little of a loosely held atom. Over all the modes, most of which carry little heat, the phonons' widths are on average 8.2% of their frequencies, and would be 5.2% without four-phonon scattering. Four-phonon collisions make 41% of the scattering of those that carry the heat.", "Half of the heat is carried by phonons below 20 cm⁻¹, and nine tenths below 63, in a spectrum that reaches 197. Half is carried by free paths of over 63 nm, in modes that hold 0.53% of the heat capacity. Half is carried by phonons that are faster than 1.7 km/s, and half by those that live longer than 40 ps. These medians follow whichever modes still carry the heat, so more scattering can raise them.", "By frequency, in steps of 10 cm⁻¹ from zero, the shares of the heat are 16, 32, 24, 7, 6, 3, 3, 2 and 2%, with 5% above 90. By branch, counted from the lowest at each wavevector, the first 6 carry 30, 30, 18, 1, 1 and 3%, and the other 18 together 17%.", "These are the 8 modes with the largest shares of the heat on this mesh of 1,210 wavevectors, each with its number of equivalent wavevectors, its frequency, speed and lifetime, and their joint share: branch 3 at q = (1/11, 0, 0), ×4, 15 cm⁻¹, 3.2 km/s, 94 ps, 6.5%; branch 3 at q = (0, 0, 1/5), ×2, 17 cm⁻¹, 3.2 km/s, 120 ps, 4.6%; branch 2 at q = (1/11, 0, 0), ×4, 9 cm⁻¹, 1.7 km/s, 230 ps, 4.6%; branch 1 at q = (1/11, 0, 0), ×4, 8 cm⁻¹, 1.7 km/s, 220 ps, 4.5%; branch 2 at q = (1/11, 0, 1/5), ×8, 15 cm⁻¹, 1.9 km/s, 68 ps, 3.1%; branch 3 at q = (1/11, 1/11, 0), ×4, 23 cm⁻¹, 3.4 km/s, 45 ps, 3.0%; branch 2 at q = (0, 0, 1/5), ×2, 10 cm⁻¹, 1.8 km/s, 180 ps, 2.2%; branch 1 at q = (0, 0, 1/5), ×2, 10 cm⁻¹, 1.8 km/s, 180 ps, 2.2%. The modes nearest Γ also stand for the longer waves that the mesh misses, so their shares, and those of the lowest frequencies, depend on the mesh. The four-phonon rates are sampled at random, so the lifetime and share of a mode that is scattered mostly that way can be far off.", "It would be 83% higher without four-phonon scattering, the same with one isotope of each element, and the same by relaxation times, which treat every collision as resisting the flow. The rise without four-phonon scattering is more than those collisions' share suggests, partly since it rests on modes with little other scattering, which are sampled coarsely. Tunnelling between modes gives 10% of it, or 0.15 W/(m K), which is left out of the shares of the heat above. Tunnelling isn't calculated again for any figure in grains, with one isotope or without four-phonon scattering. Our own correction for the longest sound waves, which phono3py's mesh samples poorly, gives 14% of the conductivity. In grains of 100 nm, whose walls scatter every phonon, it is 0.98 W/(m K), or 62% as much.", "At 600 K its phonons are strongly damped. Heat then also shifts their frequencies, which is left out, and can change the value by a third or more.", "A separate calculation of its harmonic spectrum, by frozen waves, found no imaginary mode at its own wavevectors."]}, "run_times": {"this_property": ["Drawing of randomly displaced supercells: 1 s on 4 vCPUs (Intel Xeon).", "r²SCAN+rVV10 single point, 128 runs: from 8 s (24 atoms, 12 k-points) to 34 s (40 atoms, 16 k-points) on 16 vCPUs (AMD EPYC), summing to 36 min.", "r²SCAN+rVV10 single point, 16 runs (24 atoms, 9 k-points): 24 to 34 s each on 4 vCPUs (AMD EPYC), summing to 8.0 min.", "r²SCAN DFPT permittivity and Born charges with their ground state (8 atoms, 5×5×5 k-mesh, 7×7×7 k-mesh for the density and further k-points of its own for the field's response): 1.8 min on 16 vCPUs (AMD EPYC).", "phono3py and FourPhonon, phonon Boltzmann transport with three-phonon scattering and randomly sampled four-phonon processes, after a fit of force constants to given forces (8 atoms, 1,210 three-phonon q-points): 2.6 min on 16 vCPUs (Intel Xeon).", "Together these used 11 vCPU-hours."]}}